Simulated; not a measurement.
{"formula": "Ta2W2O11", "space_group": "C2", "property": "orbital make-up of the electronic states", "method": {"name": "r²SCAN, with Löwdin's projections of the states", "program": "our DFT code", "known_error": "In our tests on 61 crystals, our DFT code and VASP agreed within 0.05 eV on a centre and 1 point on a share nine times in ten, but another choice of orbitals often changes a share by 10 to 60% of itself, and typically moves a centre by 0.1 eV, or by 0.3 for an early metal's d and 0.7 for a metal's p."}, "notes": ["Our DFT code projects the states on free atoms' orbitals, made orthogonal by Löwdin's method, and our own script averages over energy, so counts and shares are approximate.", "A shell's centre is the mean energy of the middle 80% of its filled states, over all its element's atoms, and its marks are the means around their 10% and 90% points. Its count includes its share of the bonds, so a formally empty shell has one too.", "What a shell has below the lowest energy that is counted, as in the 2s bands of N, O and F, is left out, so its count can be short.", "Energies are from the valence-band top, and states are counted down to −12 eV. A shell may have gaps between its marks, so its centre is a mean and needn't be a level. Weight in a distant band can pull a mark far out, and the centre too.", "The shares of the highest filled and the lowest empty state are means over any states that are degenerate with them. Those within 0.3 eV can differ, since a flatter band nearby can outweigh that state.", "The rest of the states lies in shells that aren't named, such as most elements' outer s, or in no orbital, as between the atoms. Most metals' empty p shells aren't projected on, so their neighbours' counts and shares take in part of that weight.", "These states are calculated without spin–orbit coupling, which would split Ta 5d and W 5d.", "The remaining notes are on the crystal's structure and ground state.", "The gap in r²SCAN is typically 20 to 30% too narrow, by our tests.", "With spin–orbit coupling a gap in r²SCAN is usually too narrow, so it needn't be nearer the real one than the gap without."], "caution": "The crystal's structure or ground state is in some doubt; see the notes after the results.", "structure": {"cell": {"a": 12.588, "b": 7.232, "c": 13.861, "beta": 114.86}, "sites": [["Ta", "4c", 0.2332, 0, 0.2717], ["Ta", "4c", 0.2492, 0.3315, 0.9613], ["W", "2a", 0, 0.1079, 0], ["W", "2b", 0, 0.5818, 0.5], ["W", "4c", 0.2296, 0.2729, 0.4878], ["O", "4c", 0.0904, 0.3635, 0.4727], ["O", "4c", 0.095, 0.2693, 0.9717], ["O", "4c", 0.0976, 0.7361, 0.4765], ["O", "4c", 0.0937, 0.9031, 0.98], ["O", "4c", 0.1058, 0.0885, 0.1491], ["O", "4c", 0.1054, 0.5605, 0.646], ["O", "4c", 0.1995, 0.8343, 0.3528], ["O", "4c", 0.2021, 0.2155, 0.3522], ["O", "4c", 0.2136, 0.5807, 0.9925], ["O", "4c", 0.2201, 0.3408, 0.8185], ["O", "4c", 0.222, 0.0346, 0.5246]], "relaxed_in": "r²SCAN", "starting_structure": "a calculated one from the Alexandria database"}, "values": {"filled_shells": {"Ta 5d": {"electrons_per_atom": 2.3, "centre_eV": -3.85, "lower_mark_eV": -5.7, "upper_mark_eV": -1.8}, "W 5d": {"electrons_per_atom": 3.0, "centre_eV": -4.76, "lower_mark_eV": -6.5, "upper_mark_eV": -2.8}, "O 2p": {"electrons_per_atom": 4.8, "centre_eV": -2.89, "lower_mark_eV": -5.6, "upper_mark_eV": -1.0}}, "shares_within_0.3_eV_of_the_valence_band_top_percent": {"O 2p": 96, "Ta 5d": 1, "W 5d": 1, "the rest": 2}, "shares_within_0.3_eV_of_the_conduction_band_bottom_percent": {"W 5d": 62, "O 2p": 25, "Ta 5d": 8, "the rest": 5}, "shares_of_the_highest_filled_state_percent": {"O 2p": 97, "Ta 5d": 1, "the rest": 2}, "shares_of_the_lowest_empty_state_percent": {"W 5d": 66, "O 2p": 23, "Ta 5d": 6, "the rest": 5}}, "ground_state": {"method": "r²SCAN", "program": "our DFT code", "energy_above_hull_meV_per_atom": 111, "magnetic_order": "none"}, "notes_on_the_results": {"notes": ["The remaining notes are on the crystal's structure and ground state.", "Another structure of this formula, one from OQMD in space group R-3m, lies 77 meV per atom below the crystal."]}, "run_times": {"this_property": ["Our DFT code, r²SCAN single point with density of states (30 atoms, 4×4×4 k-mesh, 9×9×9 k-mesh for the density of states): 3.9 min on 16 vCPUs (AMD EPYC)."]}}